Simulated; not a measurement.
{"formula": "Rb3KAu6S5", "space_group": "P31m", "property": "band gap", "method": {"name": "HSE06, without phonons or spin–orbit coupling, but for the values that name the coupling", "program": "dft", "known_error": "In our tests on 150 semiconductors to which it gave 1 to 4 eV, HSE06 missed the measured gap by 0.3 eV on average, and was up to about 1 eV too narrow in ionic ones."}, "notes": ["HSE06's band edges were sought on its k-mesh, at points where the ground state's bands lie at or near their edges, and where its own levels pointed to a narrower gap. So a place that symmetry doesn't fix is usually taken from those bands, and is only rough.", "The change that spin–orbit coupling makes to the gap is from HSE06 made self-consistent with it.", "In our tests on 16 gaps under 4 eV, HSE06 with the coupling was 0.2 eV narrower than measured on average, and it can be 1 eV narrower in an ionic crystal.", "Coordinates of k are in the reciprocal axes of the conventional cell."], "values": {"band_gap_eV": 2.94, "gap_type": "indirect", "valence_top_at": "M", "conduction_bottom_at": "near k = (0.64, −0.32, 0.02)", "least_direct_gap_eV": 2.97, "least_direct_gap_at": "near k = (0.63, −0.32, 0.01)", "band_gap_with_spin_orbit_eV": 2.84, "least_direct_gap_with_spin_orbit_eV": 2.88}, "structure": {"cell": {"a": 10, "c": 4.896}, "sites": [["Rb", "3c", 0.406, 0, 0], ["K", "1a", 0, 0, 0.3145], ["Au", "6d", 0.1722, 0.725, 0.524], ["S", "2b", "1/3", "2/3", 0.274], ["S", "3c", 0.7646, 0, 0.7773]], "relaxed_in": "r²SCAN+rVV10", "starting_structure": "a calculated one, made by putting other elements into a structure from the Materials Project or the Crystallography Open Database and relaxing it with the learned potential PET-OMat"}, "ground_state": {"method": "r²SCAN+rVV10", "program": "dft", "energy_above_hull_meV_per_atom": 24, "band_gap_eV": 2.3, "band_gap_with_spin_orbit_eV": 2.21, "magnetic_order": "none"}, "notes_on_the_results": {"notes": ["At their nearest, the two edges' k-points lie 0.20 Å⁻¹ apart."]}, "run_times": {"this_property": ["HSE06 single point with band energies, 2 runs (15 atoms): 62 s (16 k-points, bands at 2 k-points) and 99 s (24 k-points, bands at 3 k-points) on 16 vCPUs (Intel Xeon).", "HSE06+SOC single point with band energies (15 atoms, 16 k-points, bands at 2 k-points): 6.0 min on 32 vCPUs (Intel Xeon).", "Together these used 3.9 vCPU-hours."]}}